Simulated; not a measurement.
{"formula": "Ba2MgAsP", "space_group": "Cmc2_1", "property": "shifts of the vibrations at Γ with pressure", "method": {"name": "harmonic modes at Γ, from force constants by displacements in r²SCAN+rVV10, in cells with 2% less and more volume, with the shape and atoms relaxed", "program": "The DFT code, with our own scripts for the modes and their slopes", "known_error": "In our tests on 14 insulators without moments, half of 62 measured slopes, all under 10 cm⁻¹ per GPa, were met within 0.4, and nine in ten within 1.1."}, "notes": ["A Grüneisen parameter is −d ln ν/d ln V, and a slope is that times the frequency over the bulk modulus, both at zero pressure and 0 K.", "In our tests, two codes' Grüneisen parameters differed by up to 0.15 for lines above 170 cm⁻¹, and mostly by up to 0.4 for those from 90 to 150, and none under 90 was compared. For a line near 90 cm⁻¹ that pressure softens fast, they were −5.9 and −4.4.", "Polar modes are taken at their transverse frequencies."], "caution": "The crystal's structure or ground state is in some doubt; see the notes after the results.", "values": {"highest_mode_slope_cm-1_per_GPa": 9.6, "highest_mode_gruneisen_parameter": 1.37, "least_gruneisen_parameter_of_modes_from_50_cm-1": 0.1, "modes": [{"frequency_cm-1": 59, "symmetry": "A1", "allowed_in": "Raman and infrared", "gruneisen_parameter": 0.1, "slope_cm-1_per_GPa": 0.1, "kinetic_energy_and_motion": "Ba 73%, As 23%"}, {"frequency_cm-1": 63, "symmetry": "A2", "allowed_in": "Raman", "gruneisen_parameter": 1.6, "slope_cm-1_per_GPa": 2.6, "kinetic_energy_and_motion": "Ba 96%"}, {"frequency_cm-1": 66, "symmetry": "B1", "allowed_in": "Raman and infrared", "gruneisen_parameter": 1.8, "slope_cm-1_per_GPa": 3.0, "kinetic_energy_and_motion": "Ba 93%"}, {"frequency_cm-1": 72, "symmetry": "B2", "allowed_in": "Raman and infrared", "gruneisen_parameter": 1.0, "slope_cm-1_per_GPa": 1.8, "kinetic_energy_and_motion": "Ba 83%"}, {"frequency_cm-1": 80, "symmetry": "A1", "allowed_in": "Raman and infrared", "gruneisen_parameter": 1.3, "slope_cm-1_per_GPa": 2.6, "kinetic_energy_and_motion": "Ba 94%"}, {"frequency_cm-1": 85, "symmetry": "A2", "allowed_in": "Raman", "gruneisen_parameter": 1.4, "slope_cm-1_per_GPa": 2.9, "kinetic_energy_and_motion": "Ba 98%"}, {"frequency_cm-1": 86, "symmetry": "A1", "allowed_in": "Raman and infrared", "gruneisen_parameter": 1.2, "slope_cm-1_per_GPa": 2.5, "kinetic_energy_and_motion": "Ba 91%"}, {"frequency_cm-1": 103, "symmetry": "B2", "allowed_in": "Raman and infrared", "gruneisen_parameter": 1.3, "slope_cm-1_per_GPa": 3.4, "kinetic_energy_and_motion": "Ba 92%"}, {"frequency_cm-1": 115, "symmetry": "B2", "allowed_in": "Raman and infrared", "gruneisen_parameter": 1.1, "slope_cm-1_per_GPa": 3.2, "kinetic_energy_and_motion": "Ba 82%"}, {"frequency_cm-1": 120, "symmetry": "B2", "allowed_in": "Raman and infrared", "gruneisen_parameter": 2.0, "slope_cm-1_per_GPa": 5.8, "kinetic_energy_and_motion": "As 49%, Ba 39%"}, {"frequency_cm-1": 124, "symmetry": "A2", "allowed_in": "Raman", "gruneisen_parameter": 1.3, "slope_cm-1_per_GPa": 4.0, "kinetic_energy_and_motion": "As 96%"}, {"frequency_cm-1": 128, "symmetry": "A1", "allowed_in": "Raman and infrared", "gruneisen_parameter": 1.7, "slope_cm-1_per_GPa": 5.3, "kinetic_energy_and_motion": "As 54%, Ba 40%"}, {"frequency_cm-1": 131, "symmetry": "B1", "allowed_in": "Raman and infrared", "gruneisen_parameter": 1.5, "slope_cm-1_per_GPa": 4.8, "kinetic_energy_and_motion": "As 71%, Ba 28%"}, {"frequency_cm-1": 134, "symmetry": "A1", "allowed_in": "Raman and infrared", "gruneisen_parameter": 1.5, "slope_cm-1_per_GPa": 4.8, "kinetic_energy_and_motion": "As 80%, Ba 17%"}, {"frequency_cm-1": 146, "symmetry": "A2", "allowed_in": "Raman", "gruneisen_parameter": 1.0, "slope_cm-1_per_GPa": 3.8, "kinetic_energy_and_motion": "P 62%, Mg 36%"}, {"frequency_cm-1": 150, "symmetry": "B2", "allowed_in": "Raman and infrared", "gruneisen_parameter": 1.2, "slope_cm-1_per_GPa": 4.5, "kinetic_energy_and_motion": "As 84%"}, {"frequency_cm-1": 152, "symmetry": "B1", "allowed_in": "Raman and infrared", "gruneisen_parameter": 1.0, "slope_cm-1_per_GPa": 3.8, "kinetic_energy_and_motion": "P 54%, Mg 32%"}, {"frequency_cm-1": 163, "symmetry": "A1", "allowed_in": "Raman and infrared", "gruneisen_parameter": 2.1, "slope_cm-1_per_GPa": 8.4, "kinetic_energy_and_motion": "Mg 61%, P 34%"}, {"frequency_cm-1": 176, "symmetry": "A1", "allowed_in": "Raman and infrared", "gruneisen_parameter": 2.09, "slope_cm-1_per_GPa": 9.1, "kinetic_energy_and_motion": "Mg 42%, P 38%"}, {"frequency_cm-1": 184, "symmetry": "B2", "allowed_in": "Raman and infrared", "gruneisen_parameter": 1.55, "slope_cm-1_per_GPa": 7.1, "kinetic_energy_and_motion": "P 44%, Mg 31%, As 22%"}, {"frequency_cm-1": 197, "symmetry": "B2", "allowed_in": "Raman and infrared", "gruneisen_parameter": 1.54, "slope_cm-1_per_GPa": 7.5, "kinetic_energy_and_motion": "Mg 38%, P 34%, Ba 18%"}, {"frequency_cm-1": 230, "symmetry": "A1", "allowed_in": "Raman and infrared", "gruneisen_parameter": 1.02, "slope_cm-1_per_GPa": 5.8, "kinetic_energy_and_motion": "P 80%"}, {"frequency_cm-1": 239, "symmetry": "B2", "allowed_in": "Raman and infrared", "gruneisen_parameter": 0.93, "slope_cm-1_per_GPa": 5.5, "kinetic_energy_and_motion": "P 68%, Mg 30%"}, {"frequency_cm-1": 262, "symmetry": "B2", "allowed_in": "Raman and infrared", "gruneisen_parameter": 1.06, "slope_cm-1_per_GPa": 6.9, "kinetic_energy_and_motion": "Mg 72%, P 26%"}, {"frequency_cm-1": 276, "symmetry": "A1", "allowed_in": "Raman and infrared", "gruneisen_parameter": 0.99, "slope_cm-1_per_GPa": 6.8, "kinetic_energy_and_motion": "Mg 66%, P 29%"}, {"frequency_cm-1": 281, "symmetry": "A2", "allowed_in": "Raman", "gruneisen_parameter": 1.36, "slope_cm-1_per_GPa": 9.5, "kinetic_energy_and_motion": "Mg 63%, P 36%; stretches Mg–P"}, {"frequency_cm-1": 282, "symmetry": "B1", "allowed_in": "Raman and infrared", "gruneisen_parameter": 1.37, "slope_cm-1_per_GPa": 9.6, "kinetic_energy_and_motion": "Mg 62%, P 38%; stretches Mg–P"}], "bulk_modulus_GPa": 40, "percent_change_of_axes_for_1_percent_of_volume": {"a": 0.28, "b": 0.39, "c": 0.33}}, "structure": {"cell": {"a": 4.509, "b": 17.039, "c": 8.137}, "sites": [["Ba", "4a", 0, 0.0446, 0], ["Ba", "4a", 0, 0.2064, 0.3359], ["Mg", "4a", 0, 0.4058, 0.1432], ["As", "4a", 0, 0.4427, 0.8047], ["P", "4a", 0, 0.1666, 0.7128]], "relaxed_in": "r²SCAN+rVV10", "starting_structure": "a calculated one from the Open Quantum Materials Database"}, "ground_state": {"method": "r²SCAN+rVV10", "program": "dft", "energy_above_hull_meV_per_atom": 1, "magnetic_order": "none"}, "notes_on_the_results": {"notes": ["A separate calculation of its harmonic spectrum, by frozen waves, found no imaginary mode at its own wavevectors.", "The remaining notes are on the crystal's structure and ground state.", "At its size, the gap in r²SCAN+rVV10 is typically 20 to 40% too narrow, by our tests, and can be under half the real one."]}, "run_times": {"this_property": ["r²SCAN+rVV10 relaxation in a fixed cell, 6 runs (10 atoms, 144 k-points): from 11 s (2 steps) to 25 s (4 steps) on 16 vCPUs (AMD EPYC), summing to 1.9 min.", "r²SCAN+rVV10 finite-difference Γ-point phonons with their ground state, 4 runs (10 atoms): from 49 s (80 k-points) to 4.8 min (270 k-points) on 16 vCPUs, summing to 15 min.", "Together these used 4.5 vCPU-hours."]}}